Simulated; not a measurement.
{"formula": "CH5FO4PSc", "space_group": "P2_12_12_1", "property": "electric field gradients and quadrupole couplings", "method": {"name": "r²SCAN+rVV10", "program": "dft", "known_error": "In our tests on 74 crystals, 83 quadrupole couplings of various elements lay typically 10% from the measured ones, and within 25% four times in five, though small ones can be far off."}, "notes": ["The gradients are for atoms at rest. Vzz is the tensor's principal value of largest size. A coupling is the size of eQVzz/h, for the isotope's tabulated quadrupole moment Q (Stone, IAEA, INDC(NDS)-0833, 2021). A site's number counts its element's sites in the structure's order.", "Our tests had no ²H. Where water or a CH₃, NH₃ or NH₄ group turns, a measured coupling is an average, and can be far smaller.", "The remaining notes are on the crystal's structure and ground state.", "The gap in r²SCAN+rVV10 is typically 20 to 30% too narrow, by our tests."], "values": {"sites": {"Sc": {"Vzz_1e21_V_per_m2": 2.38, "asymmetry": 0.71, "Vzz_axis": "at 37° to its shortest bond (to F)", "isotope": "45Sc", "quadrupole_coupling_size_MHz": 12.7, "highest_NQR_line_MHz": 2.57}, "H1": {"Vzz_1e21_V_per_m2": 3.92, "asymmetry": 0.13, "isotope": "2H", "quadrupole_coupling_size_MHz": 0.271, "highest_NQR_line_MHz": 0.212}, "H2": {"Vzz_1e21_V_per_m2": 2.78, "asymmetry": 0.01, "isotope": "2H", "quadrupole_coupling_size_MHz": 0.192, "highest_NQR_line_MHz": 0.144}, "H3": {"Vzz_1e21_V_per_m2": 2.74, "asymmetry": 0.01, "isotope": "2H", "quadrupole_coupling_size_MHz": 0.19, "highest_NQR_line_MHz": 0.143}, "H4": {"Vzz_1e21_V_per_m2": 2.82, "asymmetry": 0.0, "isotope": "2H", "quadrupole_coupling_size_MHz": 0.195, "highest_NQR_line_MHz": 0.146}, "H5": {"Vzz_1e21_V_per_m2": 3.29, "asymmetry": 0.16, "isotope": "2H", "quadrupole_coupling_size_MHz": 0.227, "highest_NQR_line_MHz": 0.179}, "C": {"Vzz_1e21_V_per_m2": 0.27, "asymmetry": 0.52}, "P": {"Vzz_1e21_V_per_m2": -3.0, "asymmetry": 0.34}, "O1": {"Vzz_1e21_V_per_m2": 8.26, "asymmetry": 0.3, "isotope": "17O", "quadrupole_coupling_size_MHz": 5.11, "highest_NQR_line_MHz": 1.51}, "O2": {"Vzz_1e21_V_per_m2": 8.41, "asymmetry": 0.05, "isotope": "17O", "quadrupole_coupling_size_MHz": 5.2, "highest_NQR_line_MHz": 1.56}, "O3": {"Vzz_1e21_V_per_m2": -15.2, "asymmetry": 0.7, "isotope": "17O", "quadrupole_coupling_size_MHz": 9.41, "highest_NQR_line_MHz": 2.61}, "O4": {"Vzz_1e21_V_per_m2": 8.12, "asymmetry": 0.25, "isotope": "17O", "quadrupole_coupling_size_MHz": 5.03, "highest_NQR_line_MHz": 1.49}, "F": {"Vzz_1e21_V_per_m2": 3.85, "asymmetry": 0.49}}}, "structure": {"cell": {"a": 7.41, "b": 8.061, "c": 8.557}, "sites": [["Sc", "4a", 0.1358, 0.2427, 0.482], ["H", "4a", 0.0311, 0.0176, 0.2425], ["H", "4a", 0.0548, 0.1864, 0.9329], ["H", "4a", 0.1823, 0.3161, 0.0606], ["H", "4a", 0.2131, 0.7789, 0.3965], ["H", "4a", 0.2413, 0.0343, 0.2175], ["C", "4a", 0.1628, 0.2782, 0.9393], ["P", "4a", 0.1098, 0.4554, 0.8235], ["O", "4a", 0.0631, 0.0356, 0.611], ["O", "4a", 0.0733, 0.4036, 0.6549], ["O", "4a", 0.1383, 0.0752, 0.2789], ["O", "4a", 0.2293, 0.4243, 0.3329], ["F", "4a", 0.121, 0.7819, 0.0873]], "relaxed_in": "r²SCAN+rVV10", "starting_structure": "a measured one from the Crystallography Open Database"}, "ground_state": {"method": "r²SCAN+rVV10", "program": "dft", "energy_above_hull_meV_per_atom": 32, "magnetic_order": "none"}, "run_times": {"this_property": ["r²SCAN+rVV10 single point with electric field gradients (52 atoms, 96 k-points): 26 s on 16 vCPUs (AMD EPYC)."]}}